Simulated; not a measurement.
{"formula": "BaSrCuGe", "space_group": "R3m", "property": "optical response and colour of a metal", "method": {"name": "r²SCAN+rVV10", "program": "dft", "known_error": "In our tests on 21 metals, its reflectance near 633 nm missed the measured one by 4 percentage points in the median, but by 19 to 28 in copper, TiN and AuAl₂, and in an earlier test by 38 in VN."}, "notes": ["The spectrum is that of independent particles, without local fields or spin–orbit coupling. The free electrons' damping isn't calculated, but taken as 0.1 eV. The transitions between bands are smeared by 0.1 eV, and their lifetimes, which would smooth peaks and dips, are left out.", "A reflectance is a flat surface's at normal incidence, and the colour is that of its mirror reflection in daylight. They and ε are means over polarisations. The film is free-standing and has that mean ε, and the sunlight is AM1.5G. The sphere is far smaller than the wavelength, and a value for a range is a mean over photon energy. The dip is the lowest clear local minimum from 390 to 750 nm, and its place is only rough.", "r²SCAN+rVV10 puts the filled d bands of Cu too high, so any transitions from them begin too low, in a true metal by some tenths of an eV. Local fields would change ε most for light polarised perpendicular to its layers.", "The lowest plasmon is taken as the first energy at which ε₁ rises through zero with an ε₂ under 2, or under 5 if that zero is sharp. The strongest peak of energy loss can lie far higher. Over 8 eV ε₁ often grazes zero, so the plasmon can be many eV wide, and another zero could have counted. Its energy hasn't been tested against measurement."], "structure": {"cell": {"a": 4.347, "c": 25.379}, "sites": [["Ba", "3a", 0, 0, 0], ["Sr", "3a", 0, 0, 0.1654], ["Cu", "3a", 0, 0, 0.7539], ["Ge", "3a", 0, 0, 0.4192]], "relaxed_in": "r²SCAN+rVV10", "starting_structure": "a calculated one from the Alexandria database"}, "values": {"unscreened_plasma_energy_of_free_electrons_eV": 2.63, "least_unscreened_plasma_energy_over_polarisations_eV": 1.4, "polarisation_of_plasmon_and_onset": "across c", "lowest_plasmon_eV": 9.26, "interband_onset_eV": null, "reflectance_percent": {"450 nm": 36, "550 nm": 37, "633 nm": 39, "650 nm": 40}, "permittivity_at_633_nm": {"ε1": 0.39, "ε2": 8.7}, "dip_in_reflectance": {"wavelength_nm": 540, "reflectance_percent": 37}, "interband_ε2": {"0.5 eV": 27, "0.75 eV": 21, "1 eV": 24, "1.25 eV": 15, "1.5 eV": 12, "2 eV": 8.9, "3 eV": 5.2, "5 eV": 3.4}, "colour_CIELAB": {"L*": 69, "a*": -1, "b*": 2, "C*": 3}, "sunlight_absorbed_by_an_opaque_piece_percent": 54, "daylight_through_a_10_nm_film_percent": 45, "width_of_hyperbolic_range_eV": 0.0, "absorption_of_a_small_sphere_in_water_um2_per_um3": {"400 to 700 nm": 29, "700 to 1350 nm": 10}, "mean_interband_ε2_from_800_to_2500_nm": 20}, "ground_state": {"method": "r²SCAN+rVV10", "program": "dft", "energy_above_hull_meV_per_atom": 113, "magnetic_order": "none"}, "notes_on_the_results": {"notes": ["The free electrons' plasma energy is 2.63 eV (3.1 across c and 1.4 along c). The plasmon is given for light polarised across c, where the crystal conducts best. That polarisation's ε₁ first rises through zero at 1.90 eV, but with an ε₂ of 9.4 that is too damped to count as a plasmon. The lowest zero that is sharp, or has little loss, is the plasmon at 9.26 eV.", "Up to 8 eV, the mean ε₂ of the transitions between bands has local peaks of 26 at 0.6 eV and 6.4 at 4.4 eV. For light polarised across c, the ε₂ of the transitions between bands is already over 1 at 0.3 eV, the lowest energy that is looked at, so no onset is given. A clear window, in which it stays under 1 just above the plasmon, is looked for only where the plasmon lies under 5 eV.", "At 633 nm, by axis, ε is 0.86 + 9.6i across c and −0.54 + 7.0i along c.", "The absorption of a small sphere of it in water has no strong, clear peak between 0.5 and 5 eV, but rises to 112 μm² per μm³ by 5 eV. The sphere's plasmon needs ε₁ near −3.5 and a small ε₂.", "From 2.11 eV to 3.29 eV, ε₁ is negative for one polarisation and positive for another, and that is the widest of several such stretches. But to count as hyperbolic it has to be larger in size than ε₂ in both, and no such range is 0.05 eV wide. Within that stretch it comes nearest at 2.60 eV, where ε is −3.6 + 6.7i across c and 2.8 + 4.2i along c."]}, "run_times": {"this_property": ["r²SCAN+rVV10 single point with independent-particle optics (4 atoms, 400 k-points, 75 bands, k·p interpolation between the k-points): 48 s on 4 vCPUs (AMD EPYC)."]}}